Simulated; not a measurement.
{"formula": "KBr", "space_group": "Fm-3m", "property": "the elastic constants, and the bulk, shear and Young's moduli", "method": {"name": "small strains, starting from the crystal as relaxed in MS2", "program": "VASP 6.6.1", "run_in": "MS2", "as_run": ["VASP strained the relaxed crystal, in MS2."], "in_general": "The cell is strained slightly along each independent direction, its atoms are relaxed, and the elastic constants are read from the stresses, in the ground state's own method and magnetic order. The moduli are Hill's means for a dense polycrystal at 0 K. They say how a perfect crystal gives at first, and nothing of when it yields or breaks. Our DFT code, VASP or ABINIT gives the forces and stresses, and our own scripts fit the constants to them. Outside our DFT code they also relax the atoms, and they correct VASP's stress for its cutoff."}, "notes": ["VASP strained the relaxed crystal, in MS2."], "structure": {"cell": {"a": 6.603}, "sites": [["K", "4a", 0, 0, 0], ["Br", "4b", 0.5, 0.5, 0.5]], "relaxed_in": "MS2", "starting_structure": "a measured one from the Crystallography Open Database"}, "values": {"bulk_modulus_in_GPa": 16, "shear_modulus_in_GPa": 9, "Young's_modulus_in_GPa": 22}, "notes_on_the_results": {"notes": ["Elastic constants in GPa (atoms relaxed under strains of about 1%): C₁₁ = 37.6, C₁₂ = 4.9, C₄₄ = 5.3.", "A polycrystal, by Hill's mean: bulk modulus 15.8 GPa, shear modulus 8.5 GPa, Young's modulus 21.7 GPa, Poisson's ratio 0.27."]}, "run_times": {"this_calculation": ["The learned potential PET-OMat, finite-difference Hessian to precondition DFT's relaxation, 2 runs (2 atoms): 1 s each on 4 vCPUs (AMD EPYC).", "VASP, MS2 relaxation in a fixed cell for the elastic constants, 2 runs (2 atoms, 6×6×6 k-mesh, 1 step): 21 to 26 s each on 4 vCPUs (Intel Xeon).", "Together these used 3.3 vCPU-minutes."]}}